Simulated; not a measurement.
{"material": "amorphous SiO₂/largely crystalline HfO₂ with an oxide layer of 75% Tc and 25% Te", "family": "dipole layers between amorphous silica and largely crystalline hafnia", "design": {"dopant": "Te", "codopant": "Tc", "share": 75}, "added_cations_1e14_per_cm2": {"Tc": 5.44, "Te": 1.81}, "method": "Learned potentials made this structure. NEP89 quenched the two films, and PET-MAD relaxed them, and then, with every mass set to 25 u, melted the middle of the stack at 5000 K, held it at 3200 K for 4.5 ps, cooled it to 1400 K in 9 ps and then to 100 K, and relaxed it. r²SCAN at 500 eV (PAW, Γ point, dipole correction) then relaxed it for up to 12 steps, towards 0.12 eV/Å. Atoms tagged 0 stayed where the potentials put them, and those tagged 2 moved as one body. The undoped stacks' and crystalline oxides' values were calculated beforehand in the DFT code, with the same PAW files. A threshold shift is the vacuum step of a blank, which is the same stack with a layer of HfO₂, less this stack's. In trials with Tc alone, no chain of bonds joined the silica to the hafnia in 8 of 11 cells. The shift of such a cell is that of two separate faces with the oxide between them, and not of a bonded gate stack.", "check_against_measurements": "This method missed its check: for six elements, differences between mean shifts were 0.32 V off, where 0.25 was allowed and predicting no change gives 0.44. That supports a large change's direction, and not its size. The other quantities are unchecked. No measured shift was compared for Tc. No measured shift was compared for Te.", "limits": "There is no silicon channel, gate metal or fixed charge, and the layer was put at the interface by hand. The potentials have no explicit long-range electrostatics. PET-MAD's energies favour large dipoles more than r²SCAN's do, so it probably exaggerates differences between layers. The slab's free faces can set its gap. The melt's height is fixed by an assumed volume for each oxide, which the added thickness mostly repeats.", "note": "This is one small glass. Its step scatters from glass to glass by 0.6 to 1.2 V, depending on the layer, so only the mean of many is a prediction. A state's shares are as the DFT code divides it among the atoms, and another division would give other shares.", "zero_of_the_shifts": "The blank only adds HfO₂ to HfO₂, which should shift nothing, yet its vacuum step lies 0.26 ± 0.05 V from that of the stack with no layer, for an unknown cause. So the zero of these shifts is unsure by about that much, and those from the blank were mostly more negative than the measured ones.", "r2SCAN": {"vacuum_step_hafnia_less_silica_eV": -0.84, "slab_gap_eV": 1.334, "highest_filled_state_shares": {"O": 0.94, "Si": 0.0, "Hf": 0.06, "Te": 0.0, "Tc": 0.0}, "lowest_empty_state_shares": {"O": 0.49, "Si": 0.0, "Hf": 0.03, "Te": 0.0, "Tc": 0.48}, "threshold_shift_V": -0.835, "largest_force_left_eV_per_angstrom": 0.117, "dopants": {"Tc": {"effective_coordination_number": 3.88, "oxygen_bond_angstrom": 1.718, "share_of_its_oxygens_on_Si": 0.04, "share_of_its_oxygens_on_Hf": 0.46}, "Te": {"effective_coordination_number": 2.97, "oxygen_bond_angstrom": 1.88, "share_of_its_oxygens_on_Si": 0.17, "share_of_its_oxygens_on_Hf": 0.83}}, "Si_O_Si_bridges": 47, "oxygens_on_one_Si": 2, "O_O_bonds": 0}, "structure_from_the_learned_potentials": {"cell_angstrom": [10.5, 10.5, 32.0], "elements": "O O O Si O O O Si Si Si O O O O Si O O O O O O O O O O Si Si O O O Si Si O Si O O Si O O O Si Si Si O Si O O Si O O O O O O O O Si O Si O O Si Si O Si O Si Si O Si O O O Hf O O Hf O O Hf O O O Hf O O Hf Hf Hf O O Hf Hf O O O Hf Hf O O O O O O O Hf O Hf Hf Hf O O O O O O O Hf O O Hf O O Hf O Hf O O O Hf Hf O Hf O O O O O O O O Hf Hf O Te Tc O O Tc O Tc Tc O O O O Te O O O O O O O O O O O O O Tc O O O Tc O O", "tags": "100111011010110110000010100110101110001000001010011100100010110000110111221221111112122221112211212222122111121212221111221121111111212112222121111111111111111111111111111111111", "positions_angstrom": [[8.099, 10.47, 12.1], [8.244, 7.063, 5.221], [1.873, 1.411, 7.04], [3.042, 3.862, 12.089], [2.46, 5.354, 12.51], [2.524, 6.292, 10.16], [1.326, 9.439, 7.31], [7.722, 6.158, 11.154], [9.814, 2.664, 9.635], [7.905, 9.722, 8.517], [7.109, 2.539, 12.326], [9.821, 8.393, 6.5], [9.154, 5.775, 11.891], [2.015, 2.713, 12.642], [4.308, 3.884, 6.43], [1.024, 0.27, 11.772], [5.684, 3.319, 10.209], [9.495, 9.501, 8.846], [7.973, 9.884, 5.306], [5.726, 4.216, 5.706], [7.394, 2.097, 5.574], [3.8, 10.243, 7.535], [9.773, 1.963, 12.68], [7.485, 3.846, 7.623], [7.6, 5.936, 9.542], [7.238, 3.66, 6.01], [0.405, 1.994, 6.79], [0.632, 2.566, 10.539], [9.811, 4.568, 14.443], [1.698, 5.361, 7.776], [4.41, 8.852, 12.797], [2.68, 9.256, 8.157], [3.162, 3.817, 10.47], [2.05, 9.608, 11.329], [8.627, 1.804, 10.32], [7.784, 0.582, 7.636], [1.443, 4.853, 6.246], [3.001, 4.612, 5.735], [3.845, 9.883, 18.666], [8.394, 4.509, 5.232], [8.338, 4.94, 8.481], [3.43, 1.327, 7.43], [1.965, 6.646, 8.716], [0.536, 7.417, 8.773], [7.171, 9.31, 11.432], [4.382, 4.26, 8.034], [9.368, 4.196, 9.474], [0.031, 8.687, 7.902], [7.431, 8.528, 7.478], [2.349, 9.631, 9.727], [3.393, 9.932, 12.164], [5.849, 9.346, 12.33], [0.649, 3.451, 6.153], [0.347, 5.81, 5.443], [7.01, 9.709, 9.854], [4.195, 2.248, 6.343], [9.213, 5.822, 5.758], [9.158, 5.789, 7.385], [6.02, 3.642, 11.78], [9.852, 1.128, 5.91], [4.062, 7.376, 12.17], [0.772, 1.866, 11.996], [8.248, 0.815, 6.082], [3.086, 7.684, 8.097], [8.273, 8.459, 6.063], [10.147, 2.132, 8.185], [2.623, 6.769, 11.694], [4.273, 3.357, 9.395], [3.798, 1.894, 8.902], [8.37, 1.565, 11.914], [1.611, 8.072, 11.783], [7.623, 7.748, 11.455], [9.247, 1.087, 24.503], [5.324, 9.924, 25.204], [2.675, 2.212, 22.364], [4.05, 2.781, 26.401], [5.523, 6.244, 24.891], [4.784, 0.589, 21.344], [9.563, 7.993, 24.047], [4.398, 4.486, 22.208], [4.677, 7.712, 16.984], [9.953, 5.815, 22.584], [0.574, 8.854, 20.297], [2.943, 7.807, 26.148], [9.704, 1.581, 20.268], [1.155, 4.457, 24.708], [5.417, 2.711, 24.861], [7.877, 1.044, 26.039], [0.485, 6.453, 24.691], [2.204, 0.471, 20.331], [2.667, 9.782, 22.738], [1.641, 9.388, 18.754], [2.703, 4.46, 26.01], [3.504, 9.762, 26.596], [9.026, 3.99, 24.254], [7.446, 6.573, 23.871], [0.084, 2.655, 24.968], [9.191, 1.334, 22.164], [6.122, 8.192, 25.693], [6.972, 6.032, 26.388], [3.909, 4.364, 24.365], [6.437, 4.43, 24.484], [3.247, 2.061, 18.028], [8.837, 9.565, 26.001], [1.248, 8.402, 25.238], [10.04, 7.936, 21.729], [7.366, 0.533, 21.448], [6.365, 9.257, 21.544], [6.312, 2.262, 21.16], [8.098, 7.666, 25.562], [5.266, 2.742, 22.785], [9.246, 2.714, 26.52], [4.238, 5.691, 19.821], [1.572, 2.79, 26.573], [1.673, 6.216, 26.452], [1.227, 0.798, 25.032], [5.732, 9.265, 23.318], [8.05, 4.968, 22.73], [0.189, 7.122, 14.03], [6.445, 4.705, 21.368], [10.334, 9.894, 24.439], [3.976, 7.834, 24.489], [1.338, 7.471, 22.838], [3.255, 4.025, 18.919], [6.26, 0.101, 26.779], [6.099, 4.772, 19.268], [0.416, 7.838, 17.697], [0.183, 2.668, 22.763], [6.306, 8.968, 19.366], [3.328, 7.529, 22.534], [0.833, 4.331, 21.713], [4.417, 8.303, 21.025], [8.009, 4.358, 25.886], [4.929, 6.292, 22.834], [6.54, 0.983, 24.474], [1.549, 3.589, 20.016], [9.421, 2.19, 16.503], [6.77, 2.797, 26.369], [9.402, 6.09, 25.898], [3.926, 0.985, 24.525], [4.128, 6.072, 26.41], [4.635, 7.619, 19.06], [2.802, 1.18, 26.172], [4.569, 3.286, 20.374], [3.259, 7.902, 15.783], [0.737, 6.311, 18.469], [1.267, 1.52, 15.197], [5.075, 0.609, 16.433], [3.086, 0.668, 21.798], [2.354, 9.323, 16.538], [0.035, 0.934, 16.192], [4.525, 0.869, 17.987], [2.065, 5.35, 17.774], [8.75, 9.752, 18.918], [10.085, 10.005, 22.481], [6.522, 6.599, 18.858], [9.433, 3.119, 19.236], [2.572, 5.346, 22.107], [6.636, 5.159, 11.852], [8.02, 6.637, 14.399], [8.027, 7.965, 17.151], [4.299, 8.829, 14.423], [7.887, 2.857, 22.296], [7.49, 3.177, 19.379], [4.939, 4.126, 17.834], [0.814, 6.181, 20.195], [9.747, 10.158, 15.427], [5.833, 1.304, 18.991], [9.941, 5.347, 17.934], [2.615, 7.647, 18.882], [9.433, 6.036, 13.724], [9.474, 4.332, 20.7], [0.673, 0.442, 17.803], [8.028, 8.237, 21.579], [7.976, 8.264, 18.786], [4.594, 3.625, 12.6], [9.1, 7.184, 19.598]]}, "structure_after_r2SCAN": {"cell_angstrom": [10.5, 10.5, 32.0], "elements": "O O O Si O O O Si Si Si O O O O Si O O O O O O O O O O Si Si O O O Si Si O Si O O Si O O O Si Si Si O Si O O Si O O O O O O O O Si O Si O O Si Si O Si O Si Si O Si O O O Hf O O Hf O O Hf O O O Hf O O Hf Hf Hf O O Hf Hf O O O Hf Hf O O O O O O O Hf O Hf Hf Hf O O O O O O O Hf O O Hf O O Hf O Hf O O O Hf Hf O Hf O O O O O O O O Hf Hf O Te Tc O O Tc O Tc Tc O O O O Te O O O O O O O O O O O O O Tc O O O Tc O O", "tags": "100111011010110110000010100110101110001000001010011100100010110000110111221221111112122221112211212222122111121212221111221121111111212112222121111111111111111111111111111111111", "positions_angstrom": [[8.14, 10.457, 12.091], [8.244, 7.063, 5.221], [1.873, 1.411, 7.04], [3.062, 3.864, 12.086], [2.486, 5.358, 12.507], [2.506, 6.274, 10.155], [1.326, 9.439, 7.31], [7.761, 6.141, 11.152], [9.824, 2.665, 9.635], [7.905, 9.722, 8.517], [7.116, 2.523, 12.314], [9.821, 8.393, 6.5], [9.205, 5.715, 11.853], [2.033, 2.72, 12.639], [4.308, 3.884, 6.43], [1.056, 0.271, 11.78], [5.696, 3.321, 10.203], [9.495, 9.501, 8.846], [7.973, 9.884, 5.306], [5.726, 4.216, 5.706], [7.394, 2.097, 5.574], [3.8, 10.243, 7.535], [9.779, 1.95, 12.664], [7.485, 3.846, 7.623], [7.608, 5.94, 9.54], [7.238, 3.66, 6.01], [0.405, 1.994, 6.79], [0.637, 2.561, 10.546], [10.023, 4.307, 14.257], [1.698, 5.361, 7.776], [4.456, 8.824, 12.722], [2.68, 9.256, 8.157], [3.176, 3.82, 10.468], [2.07, 9.606, 11.328], [8.633, 1.801, 10.309], [7.784, 0.582, 7.636], [1.443, 4.853, 6.246], [3.001, 4.612, 5.735], [4.101, 9.691, 18.454], [8.394, 4.509, 5.232], [8.338, 4.94, 8.481], [3.43, 1.327, 7.43], [1.965, 6.646, 8.716], [0.536, 7.417, 8.773], [7.23, 9.287, 11.425], [4.382, 4.26, 8.034], [9.372, 4.195, 9.47], [0.031, 8.687, 7.902], [7.431, 8.528, 7.478], [2.341, 9.629, 9.723], [3.437, 9.92, 12.125], [5.893, 9.326, 12.287], [0.649, 3.451, 6.153], [0.347, 5.81, 5.443], [7.026, 9.686, 9.857], [4.195, 2.248, 6.343], [9.213, 5.822, 5.758], [9.158, 5.789, 7.385], [6.039, 3.638, 11.774], [9.852, 1.128, 5.91], [4.102, 7.362, 12.078], [0.788, 1.863, 12.008], [8.248, 0.815, 6.082], [3.086, 7.684, 8.097], [8.273, 8.459, 6.063], [10.147, 2.132, 8.185], [2.64, 6.763, 11.676], [4.283, 3.354, 9.394], [3.798, 1.894, 8.902], [8.382, 1.557, 11.901], [1.642, 8.072, 11.799], [7.7, 7.73, 11.472], [9.511, 0.904, 24.282], [5.588, 9.74, 24.983], [2.934, 1.974, 22.136], [4.314, 2.598, 26.181], [5.787, 6.061, 24.67], [5.017, 0.402, 21.082], [9.834, 7.811, 23.822], [4.652, 4.301, 21.999], [4.818, 7.521, 16.776], [10.2, 5.62, 22.351], [0.721, 8.714, 20.053], [3.207, 7.623, 25.927], [9.933, 1.386, 20.046], [1.419, 4.274, 24.488], [5.681, 2.527, 24.64], [8.141, 0.861, 25.819], [0.75, 6.27, 24.47], [2.434, 0.282, 20.066], [2.942, 9.58, 22.5], [1.825, 9.241, 18.543], [2.967, 4.276, 25.79], [3.768, 9.578, 26.376], [9.29, 3.807, 24.034], [7.713, 6.378, 23.652], [0.349, 2.472, 24.747], [9.438, 1.153, 21.953], [6.386, 8.009, 25.472], [7.236, 5.848, 26.168], [4.173, 4.181, 24.145], [6.702, 4.246, 24.263], [3.5, 1.848, 17.802], [9.101, 9.382, 25.781], [1.513, 8.218, 25.018], [10.297, 7.763, 21.524], [7.616, 0.345, 21.227], [6.653, 9.05, 21.303], [6.562, 2.078, 20.934], [8.362, 7.482, 25.342], [5.522, 2.551, 22.558], [9.51, 2.53, 26.3], [4.477, 5.505, 19.583], [1.836, 2.606, 26.353], [1.938, 6.032, 26.231], [1.491, 0.615, 24.812], [5.989, 9.093, 23.071], [8.297, 4.777, 22.503], [0.284, 6.921, 14.027], [6.686, 4.535, 21.144], [10.598, 9.711, 24.219], [4.241, 7.651, 24.269], [1.614, 7.285, 22.612], [3.509, 3.835, 18.692], [6.525, -0.082, 26.558], [6.338, 4.599, 19.032], [0.666, 7.63, 17.444], [0.445, 2.484, 22.522], [6.529, 8.757, 19.13], [3.601, 7.354, 22.318], [1.063, 4.16, 21.446], [4.674, 8.125, 20.804], [8.273, 4.174, 25.666], [5.18, 6.104, 22.614], [6.804, 0.799, 24.254], [1.779, 3.4, 19.753], [9.251, 1.724, 16.336], [7.035, 2.613, 26.149], [9.666, 5.907, 25.678], [4.191, 0.801, 24.305], [4.392, 5.889, 26.189], [4.838, 7.438, 18.841], [3.066, 0.997, 25.951], [4.817, 3.103, 20.151], [3.376, 7.749, 15.636], [0.997, 6.13, 18.255], [1.082, 1.23, 14.922], [5.333, 0.378, 16.21], [3.328, 0.451, 21.529], [2.538, 9.193, 16.401], [-0.035, 0.574, 16.007], [4.775, 0.657, 17.754], [2.368, 5.218, 17.564], [8.911, 9.55, 18.549], [10.357, 9.834, 22.269], [6.722, 6.418, 18.56], [9.639, 2.892, 18.995], [2.818, 5.118, 21.854], [6.672, 5.147, 11.85], [8.14, 6.279, 14.445], [8.175, 7.733, 16.784], [4.37, 8.749, 14.339], [8.143, 2.676, 22.064], [7.709, 2.976, 19.172], [5.187, 3.914, 17.616], [1.0, 6.025, 19.993], [9.782, 9.694, 15.334], [6.082, 1.085, 18.754], [10.261, 5.118, 17.684], [2.802, 7.503, 18.73], [9.558, 5.814, 13.685], [9.708, 4.13, 20.427], [0.767, 0.25, 17.581], [8.305, 8.02, 21.374], [8.164, 8.045, 18.419], [4.615, 3.635, 12.596], [9.27, 6.975, 19.241]]}, "run_times": ["melt and quench of 2 cells with the learned potential PET-MAD, 64 runs (177 atoms): 2,347 to 5,969 s each on 4 vCPUs (AMD EPYC, Intel Xeon).", "r²SCAN relaxation, 125 runs (177 atoms): 145 to 1,381 s each on 16 vCPUs (AMD EPYC, Intel Xeon).", "HSE06 single point, 3 runs (177 atoms): 746 to 1,164 s each on 16 vCPUs (AMD EPYC)."]}